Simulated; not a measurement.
{"series": "Core levels after adsorption of the compounds MMe3 on hydroxylated monoclinic HfO₂(-111), with 2.3 terminal OH and 2.3 bridging OH per nm²", "what_changes": "the central atom M", "about": "These values are gathered from the members' own records, and the series may have further members that aren't given here. A pair of members is compared in the methods that have both. The methods disagree on it if two put it in opposite orders, each by more than any stated margin, and it's otherwise too close to tell if one is within that margin. Signs are counted likewise. A percentage is null where the mean size is within the margin. Agreement between methods doesn't show that they're right.", "quantities": [{"quantity": "shift of the named atom's line from the free molecule's, in eV", "methods_and_checks": ["Plane-wave PAW DFT in VASP 6.6.1, as the difference of total energies with and without a core hole, corrected on a surface for the hole's periodic images. Each functional takes the same structure, which r²SCAN+rVV10 in our DFT code relaxed, mostly from a learned potential's proposal. Each element's binding energies are tied to one measured line, so the functionals' agreement on their size shows little, and it's their changes between members that test them. The runs have a frozen core, and on our test molecules r²SCAN's 2p shifts of Al, Si, P and S were on average 6 to 7% larger than all-electron PySCF's, by up to 0.6 eV, and some metals' were off by as large a share or more. A small shift whose initial- and final-state parts nearly cancel can be off by a larger one. A member with unlike atoms of an element gives the sort that its note names. Unless the quantity names an element, that atom can be of another element from one member to the next, as the one that binds comes first. Outside metals each face has its own zero, its vacuum level, so a change of binding energy between faces includes that of their potentials, and spectra wouldn't show it as it stands. Members can differ in their site and coverage, and their own records have the known errors."], "members": [{"member": "BMe3", "note": "1s of B in BMe3, bonded to 3 C, and to O of the surface; counted from free BMe3's B bonded to 3 C; its sort is unchecked against measurements", "r²SCAN": -2.37, "HSE06": -2.44, "PBEsol": -2.4}, {"member": "AlMe3", "note": "2p3/2 of Al in AlMe3, bonded to 3 C, and to 2 O of the surface; counted from free AlMe3's Al bonded to 3 C; its sort is unchecked against measurements", "r²SCAN": -1.09, "HSE06": -1.08, "PBEsol": -1.23}, {"member": "GaMe3", "note": "2p3/2 of Ga in GaMe3, bonded to 3 C, and to O of the surface; counted from free GaMe3's Ga bonded to 3 C; its sort is unchecked against measurements", "r²SCAN": -1.88, "HSE06": -1.88, "PBEsol": -1.93}, {"member": "InMe3", "note": "3d5/2 of In in InMe3, bonded to 3 C, and to O of the surface; counted from free InMe3's In bonded to 3 C; its sort is unchecked against measurements", "r²SCAN": -1.06, "HSE06": -1.06, "PBEsol": -1.17}], "agreement": {"margin": 0.1, "all methods": {"on_each_member's_sign": {"agree": 4, "disagree": 0}, "on_each_pair's_order": {"agree": 5, "disagree": 0, "too_close_to_tell": 1}}, "HSE06 against r²SCAN": {"on_each_member's_sign": {"agree": 4, "disagree": 0}, "on_each_pair's_order": {"agree": 5, "disagree": 0, "too_close_to_tell": 1}, "mean_difference": -0.015, "mean_absolute_difference_as_percent_of_the_mean_size": 1.2, "mean_absolute_difference_in_changes_between_members_as_percent_of_their_mean_size": 5.1}, "PBEsol against r²SCAN": {"on_each_member's_sign": {"agree": 4, "disagree": 0}, "on_each_pair's_order": {"agree": 5, "disagree": 0, "too_close_to_tell": 1}, "mean_difference": -0.0825, "mean_absolute_difference_as_percent_of_the_mean_size": 5.2, "mean_absolute_difference_in_changes_between_members_as_percent_of_their_mean_size": 8.3}}}, {"quantity": "C 1s binding energy from the clean face's vacuum level, in eV", "methods_and_checks": ["Plane-wave PAW DFT in VASP 6.6.1, as the difference of total energies with and without a core hole, corrected on a surface for the hole's periodic images. Each functional takes the same structure, which r²SCAN+rVV10 in our DFT code relaxed, mostly from a learned potential's proposal. Each element's binding energies are tied to one measured line, so the functionals' agreement on their size shows little, and it's their changes between members that test them. The runs have a frozen core, and on our test molecules r²SCAN's 2p shifts of Al, Si, P and S were on average 6 to 7% larger than all-electron PySCF's, by up to 0.6 eV, and some metals' were off by as large a share or more. A small shift whose initial- and final-state parts nearly cancel can be off by a larger one. A member with unlike atoms of an element gives the sort that its note names. Unless the quantity names an element, that atom can be of another element from one member to the next, as the one that binds comes first. Outside metals each face has its own zero, its vacuum level, so a change of binding energy between faces includes that of their potentials, and spectra wouldn't show it as it stands. Members can differ in their site and coverage, and their own records have the known errors."], "members": [{"member": "BMe3", "note": "1s of C in BMe3, bonded to 3 H and B, and to Hf of the surface; its sort is unchecked against measurements", "r²SCAN": 288.14, "HSE06": 288.17, "PBEsol": 288.17}, {"member": "AlMe3", "note": "1s of C in AlMe3, bonded to 3 H and Al, and to Hf of the surface; its sort is unchecked against measurements", "r²SCAN": 288.13, "HSE06": 288.18, "PBEsol": 288.22}, {"member": "GaMe3", "note": "1s of C in GaMe3, bonded to 3 H and Ga; the mean of 1 at 288.33 and 2 at 288.34 in r²SCAN; its sort is unchecked against measurements", "r²SCAN": 288.34, "HSE06": 288.36, "PBEsol": 288.39}, {"member": "InMe3", "note": "1s of C in InMe3, bonded to 3 H and In, and to Hf of the surface; its sort is unchecked against measurements", "r²SCAN": 288.44, "HSE06": 288.51, "PBEsol": 288.53}], "agreement": {"margin": 0.1, "all methods": {"on_each_member's_sign": {"agree": 4, "disagree": 0}, "on_each_pair's_order": {"agree": 4, "disagree": 0, "too_close_to_tell": 2}}, "HSE06 against r²SCAN": {"on_each_member's_sign": {"agree": 4, "disagree": 0}, "on_each_pair's_order": {"agree": 4, "disagree": 0, "too_close_to_tell": 2}, "mean_difference": 0.0425, "mean_absolute_difference_as_percent_of_the_mean_size": 0.0, "mean_absolute_difference_in_changes_between_members_as_percent_of_their_mean_size": 15.0}, "PBEsol against r²SCAN": {"on_each_member's_sign": {"agree": 4, "disagree": 0}, "on_each_pair's_order": {"agree": 4, "disagree": 0, "too_close_to_tell": 2}, "mean_difference": 0.065, "mean_absolute_difference_as_percent_of_the_mean_size": 0.0, "mean_absolute_difference_in_changes_between_members_as_percent_of_their_mean_size": 19.5}}}, {"quantity": "shift from the substrate's own line, of a surface atom that the species has changed, in eV", "methods_and_checks": ["Plane-wave PAW DFT in VASP 6.6.1, as the difference of total energies with and without a core hole, corrected on a surface for the hole's periodic images. Each functional takes the same structure, which r²SCAN+rVV10 in our DFT code relaxed, mostly from a learned potential's proposal. Each element's binding energies are tied to one measured line, so the functionals' agreement on their size shows little, and it's their changes between members that test them. The runs have a frozen core, and on our test molecules r²SCAN's 2p shifts of Al, Si, P and S were on average 6 to 7% larger than all-electron PySCF's, by up to 0.6 eV, and some metals' were off by as large a share or more. A small shift whose initial- and final-state parts nearly cancel can be off by a larger one. A member with unlike atoms of an element gives the sort that its note names. Unless the quantity names an element, that atom can be of another element from one member to the next, as the one that binds comes first. Outside metals each face has its own zero, its vacuum level, so a change of binding energy between faces includes that of their potentials, and spectra wouldn't show it as it stands. Members can differ in their site and coverage, and their own records have the known errors."], "members": [{"member": "BMe3", "note": "4f7/2 of surface Hf bonded to 6 O and H, and to C of the species; its sort is unchecked against measurements", "r²SCAN": 0.18, "HSE06": 0.2, "PBEsol": 0.16}, {"member": "AlMe3", "note": "4f7/2 of surface Hf bonded to 6 O and H, and to C of the species; its sort is unchecked against measurements", "r²SCAN": 0.02, "HSE06": 0.03, "PBEsol": 0.01}, {"member": "GaMe3", "note": "1s of surface O bonded to H and Hf, and to Ga of the species; its sort is unchecked against measurements", "r²SCAN": 1.48, "HSE06": 1.45, "PBEsol": 1.34}, {"member": "InMe3", "note": "4f7/2 of surface Hf bonded to 6 O, and to C of the species; its sort is unchecked against measurements", "r²SCAN": -0.04, "HSE06": -0.04, "PBEsol": -0.04}], "agreement": {"margin": 0.1, "all methods": {"on_each_member's_sign": {"agree": 2, "disagree": 0, "too_close_to_tell": 2}, "on_each_pair's_order": {"agree": 5, "disagree": 0, "too_close_to_tell": 1}}, "HSE06 against r²SCAN": {"on_each_member's_sign": {"agree": 2, "disagree": 0, "too_close_to_tell": 2}, "on_each_pair's_order": {"agree": 5, "disagree": 0, "too_close_to_tell": 1}, "mean_difference": 0.0, "mean_absolute_difference_as_percent_of_the_mean_size": 3.5, "mean_absolute_difference_in_changes_between_members_as_percent_of_their_mean_size": 3.4}, "PBEsol against r²SCAN": {"on_each_member's_sign": {"agree": 2, "disagree": 0, "too_close_to_tell": 2}, "on_each_pair's_order": {"agree": 5, "disagree": 0, "too_close_to_tell": 1}, "mean_difference": -0.0425, "mean_absolute_difference_as_percent_of_the_mean_size": 9.9, "mean_absolute_difference_in_changes_between_members_as_percent_of_their_mean_size": 9.1}}}]}